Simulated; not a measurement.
{"formula": "PdPtCuAg", "space_group": "R3m", "property": "relaxed structure and formation energy", "method": {"name": "r²SCAN", "program": "dft", "known_error": "On alloys and other crystals with few anions or none in our tests, it missed measured formation enthalpies by 0.05 eV per atom and volumes by 1.5% on average. Its competing phases and elements may have used any of our builds. Put on one zero, their energies agreed within 0.13 meV per atom in nine of ten, but about one magnetic run in fifty ended in another state."}, "notes": ["A learned potential took the relaxation's first steps, and DFT finished it. No distortion of lower symmetry was looked for, except any that an order of spins or orbitals brings, so the crystal may be unstable against one.", "The values with spin–orbit coupling rest on a further run, with no atom moved. All the others leave it out.", "The hull is built from a list of measured and predicted phases of these elements, in the same method. Most of those were relaxed by a learned potential and then loosely by DFT, which in a few left the potential's cell as it was.", "In our tests the cohesive energies of 22 transition metals missed by 0.4 eV per atom on average, and a compound carries its elements' errors in proportion.", "The states at the Fermi level are averaged over about 0.1 eV.", "The formation energy is relative to fcc Pd (ferromagnetic in r²SCAN, unlike the real metal; the moments lower that metal by about 10 meV per Pd atom), fcc Pt, fcc Cu and fcc Ag.", "Our list of phases has no other structure of this formula, so none was compared."], "structure": {"cell": {"a": 2.762, "c": 26.824}, "sites": [["Pd", "3a", 0, 0, 0], ["Pt", "3a", 0, 0, 0.1554], ["Cu", "3a", 0, 0, 0.744], ["Ag", "3a", 0, 0, 0.5786]], "relaxed_in": "r²SCAN", "before_relaxation": {"source": "a calculated one from the Alexandria database", "space_group": "R3m", "cell": {"a": 2.791, "c": 27.194}, "sites": [["Pd", "3a", 0, 0, 0], ["Pt", "3a", 0, 0, 0.1556], ["Cu", "3a", 0, 0, 0.7442], ["Ag", "3a", 0, 0, 0.5786]]}}, "values": {"formation_energy_eV_per_atom": -0.092, "energy_above_hull_meV_per_atom": 39, "cohesive_energy_eV_per_atom": 4.23, "band_gap_eV": 0.0, "states_at_fermi_level_per_eV_per_atom": 0.42, "unenhanced_sommerfeld_coefficient_mJ_per_K2_per_mol_of_atoms": 0.99, "density_g_per_cm3": 13.3, "volume_Å3_per_atom": 14.76, "magnetic_order": "none", "formation_energy_with_spin_orbit_eV_per_atom": -0.086, "band_gap_with_spin_orbit_eV": 0.0, "states_at_fermi_level_with_spin_orbit_per_eV_per_atom": 0.42, "dimensions_of_bonding": 3, "is_polar": true, "nearest_neighbours_Å": {"Pd–Cu": 2.62, "Pt–Cu": 2.63, "Ag–Ag": 2.76}, "neighbours": {"Pd": "3 Cu at 2.62 Å, 6 Pd at 2.76 Å and 3 Ag at 2.85 Å [anticuboctahedron]", "Pt": "3 Cu at 2.63 Å, 6 Pt at 2.76 Å and 3 Ag at 2.89 Å [cuboctahedron]", "Cu": "3 Pd at 2.62 Å, 3 Pt at 2.63 Å and 6 Cu at 2.76 Å [anticuboctahedron]", "Ag": "6 Ag at 2.76 Å, 3 Pd at 2.85 Å and 3 Pt at 2.89 Å [cuboctahedron]"}, "lowest_mixture_of_other_formulas": [{"formula": "PdAg", "space_group": "R-3m", "share_of_atoms": 0.5, "formation_energy_eV_per_atom": -0.076, "structure_is_from": "the Materials Project"}, {"formula": "PtCu", "space_group": "R-3m", "share_of_atoms": 0.5, "formation_energy_eV_per_atom": -0.184, "structure_is_from": "the Materials Project"}], "energy_above_that_mixture_meV_per_atom": 39}, "notes_on_the_results": {"notes": ["No lower state came from starting with parallel or opposed spins. The first, coarse run had moments, which died in the relaxation."]}, "run_times": {"relaxation_and_ground_state": ["The learned potential PET-MAD, first guess at the structure, which DFT may not use (4 atoms): 14 s on 4 vCPUs (AMD EPYC).", "r²SCAN single point, 8 runs: from 8 s (4 atoms, 675 k-points, light settings) to 22 s (8 atoms, 361 k-points, spin-polarised, light settings) on 4 vCPUs (AMD EPYC), summing to 92 s.", "r²SCAN single point, 2 runs (8 atoms, 392 k-points, spin-polarised, light settings): 15 s each on 16 vCPUs (AMD EPYC).", "r²SCAN relaxation, 2 runs (4 atoms, 675 k-points, spin-polarised, 5 steps): 20 to 24 s each on 4 vCPUs (AMD EPYC).", "r²SCAN relaxation (4 atoms, 3,456 k-points, 5 steps): 21 s on 16 vCPUs (AMD EPYC).", "r²SCAN single point with band energies (4 atoms, 784 k-points, bands at 338 k-points): 21 s on 4 vCPUs (AMD EPYC).", "r²SCAN single point with density of states (4 atoms, 2,646 k-points): 22 s on 4 vCPUs (AMD EPYC).", "r²SCAN+SOC single point with density of states (4 atoms, 2,646 k-points): 25 s on 16 vCPUs (AMD EPYC).", "Together these used 33 vCPU-minutes."]}}